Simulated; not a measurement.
{"formula": "CdAlAsSe", "space_group": "R3m", "property": "point defect", "of": {"defect": "As on Se's site"}, "method": {"name": "HSE06 supercell at one k-point, with the atoms held where r²SCAN+rVV10 left them after a search in PBEsol, and corrected for its size", "program": "VASP 6.6.1, with our DFT code for the band gap and the permittivities, and pydefect 0.10.1 for the correction", "known_error": "This sort of defect wasn't checked systematically, but donors' levels deeper than 0.1 eV were 0.3 eV from measured ones on average, and anion vacancies' 0.5 eV; it binds localised holes less deeply than our study in r²SCAN, by up to 2 eV in the widest gaps."}, "notes": ["Charges from +1 to −1 were calculated, in a supercell of 48 atoms whose images lie 11.0 Å apart. There, at one mean-value k-point, away from Γ, VASP relaxed eight defect structures with PBEsol, and then, with r²SCAN+rVV10, the best at each charge that the defect held. A relaxation stops, often at its first step in the second functional, once it is predicted to gain under 4 meV more in the first or 8 meV in the second, and that gain is counted. One that runs out of steps may have up to 50 meV left. The size correction (after Kumagai and Oba) uses a static permittivity of 10.0 to 10.5 by axis.", "Only the nearest neighbours are listed, so longer bonds may be left out.", "The remaining notes are on the crystal's structure and ground state.", "The gap in r²SCAN+rVV10 is typically 20 to 30% too narrow, by our tests."], "values": {"host_band_gap_eV": 2.01, "stable_charges": [0, -1], "further_charges_may_be_stable": true, "transition_levels": [{"charges": "0/-1", "above_valence_band_eV": 0.59, "below_conduction_band_eV": 1.42}]}, "structure": {"cell": {"a": 4.104, "c": 20.663}, "sites": [["Cd", "3a", 0, 0, 0], ["Al", "3a", 0, 0, 0.4935], ["As", "3a", 0, 0, 0.1254], ["Se", "3a", 0, 0, 0.6105]], "relaxed_in": "r²SCAN+rVV10", "starting_structure": "a calculated one, made by putting other elements into a structure from the Materials Project or the Crystallography Open Database and relaxing it with the learned potential PET-OMat"}, "ground_state": {"method": "r²SCAN+rVV10", "program": "our DFT code", "energy_above_hull_meV_per_atom": 11, "magnetic_order": "none"}, "notes_on_the_results": {"notes": ["VASP then ran HSE06 on four of the defect's structures and on the perfect cell, with the atoms held. Those are the states that were stable in r²SCAN or might become so, and the hybrid hasn't tested any other charge. The valence-band top is the perfect cell's highest level, moved by r²SCAN's step from its k-point to the true top, and the gap of 2.0 eV is HSE06's by our DFT code.", "As the Fermi level rises through the gap, the defect's charge goes from 0 to −1. (0/−1) lies 0.59 eV above the valence-band top and 1.42 eV below the conduction-band bottom. No positive state was found to be stable in the gap (but no starting structure put a second hole into the first one's distortion).", "Counting from the valence-band top, the study from r²SCAN+rVV10's energies, in the same gap, has (0/−1) at 0.70 eV. That study's energy at a charge of 0 isn't plain r²SCAN's, whose self-interaction tends to spread a carrier. The trapped hole's energy is taken from its orbital, as calculated in the same structure without that carrier.", "At a charge of −1, it has 1 Al at 2.37 Å and 3 Cd at 2.54 Å, where Se had 1 Al at 2.42 Å and 3 Cd at 2.64 Å. At a charge of 0, with one unpaired electron and 47% of the atoms' spin on one As, it has 1 Al at 2.41 Å and 3 Cd at 2.58 to 2.68 Å, where Se had 1 Al at 2.42 Å and 3 Cd at 2.64 Å.", "With self-interaction taken out, the study in r²SCAN traps a hole 0.70 eV from the valence-band top, at a charge of 0. Methods can differ by half an eV or more on such a carrier, even on one structure."]}, "run_times": {"this_property": ["Our DFT code, r²SCAN single point, 2 runs (4 atoms): 6 s (108 k-points) and 7 s (400 k-points) on 4 vCPUs (Intel Xeon 6975P-C).", "Our DFT code, r²SCAN single point with band energies, 3 runs (4 atoms): from 4 s (108 k-points, bands at 3 k-points) to 10 s (108 k-points, bands at 68 k-points) on 4 vCPUs, summing to 21 s.", "Our DFT code, HSE06 single point (4 atoms, 108 k-points): 13 s on 16 vCPUs (AMD EPYC).", "Our DFT code, r²SCAN DFPT Γ-point phonons, permittivity and Born charges with their ground state (4 atoms, 196 k-points, 9×9×9 k-mesh for the density and further k-points of its own for the field's response): 78 s on 4 vCPUs (AMD EPYC).", "pydefect, finite-size charge corrections, 16 runs: 2 to 5 s each on 4 vCPUs, summing to 41 s.", "Its runs, timed or not, include those on the perfect crystal, and the semilocal search for the defect's structures."]}}